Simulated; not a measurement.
{"formula": "Ba5Ga2Sn", "space_group": "I4/mcm", "property": "relaxed structure and formation energy", "method": {"name": "r²SCAN", "program": "dft", "known_error": "On alloys and other crystals with few anions or none in our tests, it missed measured formation enthalpies by 0.05 eV per atom and volumes by 1.5% on average. Its competing phases and elements may have used any of our builds. Put on one zero, their energies agreed within 0.13 meV per atom in nine of ten, but about one magnetic run in fifty ended in another state."}, "notes": ["A learned potential took the relaxation's first steps, and DFT finished it. No distortion of lower symmetry was looked for, except any that an order of spins or orbitals brings, so the crystal may be unstable against one.", "The values with spin–orbit coupling rest on a further run, with no atom moved and the spins started along c. All the others leave it out.", "The hull is built from a list of measured and predicted phases of these elements, in the same method. Most of those were relaxed by a learned potential and then loosely by DFT, which in a few left the potential's cell as it was.", "The states at the Fermi level are averaged over about 0.1 eV.", "A label such as Ba1 counts that element's sites, in the structure's order.", "The formation energy is relative to bcc Ba, α-Ga and grey Sn.", "Our list of phases has no other structure of this formula, so none was compared.", "r²SCAN puts grey tin, the reference for Sn, about 0.1 eV per atom too far below white tin, the metal (against the real difference in Mehl et al., arXiv:2010.07168). So a metal's formation energy can be about 0.1 eV too high for each Sn atom, as our fit to measured intermetallics also finds, with a wide scatter. That changes its energy above the hull only where elemental Sn is a competing phase."], "caution": "Some of these results are doubtful; see the notes after them.", "structure": {"cell": {"a": 8.821, "c": 17.025}, "sites": [["Ba", "4c", 0, 0, 0], ["Ba", "16l", 0.1828, 0.6828, 0.1425], ["Ga", "8h", 0.3999, 0.8999, 0], ["Sn", "4a", 0, 0, 0.25]], "relaxed_in": "r²SCAN", "before_relaxation": {"source": "a calculated one from the Alexandria database", "space_group": "I4/mcm", "cell": {"a": 8.825, "c": 17.221}, "sites": [["Ba", "4c", 0, 0, 0], ["Ba", "16l", 0.1813, 0.6813, 0.1432], ["Ga", "8h", 0.3981, 0.8981, 0], ["Sn", "4a", 0, 0, 0.25]]}}, "values": {"formation_energy_eV_per_atom": -0.529, "energy_above_hull_meV_per_atom": 10, "cohesive_energy_eV_per_atom": 2.92, "band_gap_eV": 0.0, "states_at_fermi_level_per_eV_per_atom": 0.48, "unenhanced_sommerfeld_coefficient_mJ_per_K2_per_mol_of_atoms": 1.13, "density_g_per_cm3": 4.74, "volume_Å3_per_atom": 41.39, "magnetic_order": "ferromagnetic", "kind_of_order_is_decided_in_this_method": false, "net_moment_μB_per_formula_unit": 1.65, "formation_energy_with_spin_orbit_eV_per_atom": -0.53, "band_gap_with_spin_orbit_eV": 0.0, "states_at_fermi_level_with_spin_orbit_per_eV_per_atom": 0.49, "dimensions_of_bonding": 3, "is_polar": false, "nearest_neighbours_Å": {"Ga–Ga": 2.5, "Ba–Ga": 3.56, "Ba–Sn": 3.71}, "neighbours": {"Ba1": "4 Ga at 3.64 Å, 8 Ba at 4.04 Å and 2 Sn at 4.26 Å", "Ba2": "3 Ga (2 at 3.56 and 1 at 3.64 Å), 2 Sn at 3.71 Å and 8 Ba (3 at 4.03 to 4.04 and 5 at 4.56 to 4.57 Å)", "Ga": "1 Ga at 2.50 Å and 8 Ba (4 at 3.56 and 4 at 3.64 Å)", "Sn": "10 Ba (8 at 3.71 and 2 at 4.26 Å)"}, "lowest_mixture_of_other_formulas": [{"formula": "Ba8Ga7", "space_group": "P2_13", "share_of_atoms": 0.536, "formation_energy_eV_per_atom": -0.468, "structure_is_from": "the Materials Project"}, {"formula": "Ba2Sn", "space_group": "Pnma", "share_of_atoms": 0.375, "formation_energy_eV_per_atom": -0.769, "structure_is_from": "the Materials Project"}, {"formula": "Ba", "share_of_atoms": 0.089}], "energy_above_that_mixture_meV_per_atom": 10}, "notes_on_the_results": {"notes": ["The relaxed crystal is itself among the listed phases, one from Alexandria.", "The magnetic order is undecided, since the lowest states are too close to rank with confidence. DFT often gives a metal weak moments that the real one lacks, so this one's may not be real."]}, "run_times": {"relaxation_and_ground_state": ["The learned potential PET-MAD, first guess at the structure, which DFT may not use (16 atoms): 10 s on 4 vCPUs (AMD EPYC).", "r²SCAN single point, 2 runs (16 atoms): 10 s (75 k-points, light settings) and 21 s (16 k-points, spin-polarised) on 4 vCPUs (AMD EPYC).", "r²SCAN single point, 9 runs (spin-polarised, light settings): from 6 s to 39 s (both of those: 16 atoms, 75 k-points) on 16 vCPUs (AMD EPYC), summing to 2.7 min.", "r²SCAN relaxation, 5 runs (16 atoms): from 18 s (147 k-points, 3 steps) to 33 s (75 k-points, spin-polarised, 6 steps) on 16 vCPUs (AMD EPYC), summing to 1.9 min.", "r²SCAN single point with band energies (16 atoms, 147 k-points, bands at 61 k-points, spin-polarised): 51 s on 16 vCPUs (AMD EPYC).", "r²SCAN single point with density of states (16 atoms, 32 k-points, 256-point k-mesh for the density of states, spin-polarised): 22 s on 16 vCPUs (AMD EPYC).", "r²SCAN+SOC single point with density of states (16 atoms, 32 k-points, 256-point k-mesh for the density of states): 64 s on 16 vCPUs (AMD EPYC).", "Together these used 1.9 vCPU-hours."]}}